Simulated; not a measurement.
{"series": "on α-cristobalite SiO₂(101) with 4.9 single silanols per nm²: first a precursor of Si binds at O–H and loses OMe as MeOH; and in this step H₂O replaces the grafted group's OMe with OH, releasing MeOH", "what_changes": "the rest of the precursor", "about": "These values are gathered from the members' own records, and the series may have further members that aren't given here. A pair of members is compared in the methods that have both. The methods disagree on it if two put it in opposite orders, each by more than any stated margin, and it's otherwise too close to tell if one is within that margin. Signs are counted likewise. A percentage is null where the mean size is within the margin. Agreement between methods doesn't show that they're right.", "quantities": [{"quantity": "the barrier from the lowest earlier minimum on the surface to the saddle, in eV", "methods_and_checks": ["Plane-wave PAW DFT on slabs in VASP 6.6.1, with no zero-point terms. A learned potential proposed the structures, r²SCAN+rVV10 converged them, and any other method is a single point on those. This sort of step missed our check against measurements. Against 4 measured apparent activation energies, of silanes with silica's OH and of water with Al–CH₃, with zero-point terms added, r²SCAN+rVV10 was off by 0.27 eV on average (31% of their mean size), and too low in 2. On the same structures the error was 0.26 eV (30%) in HSE06-D3(BJ), 0.28 eV (33%) in rev-vdW-DF2, 0.48 eV (56%) in RPBE. Of 5 differences over 0.3 eV between those cases, r²SCAN+rVV10 had the right sign in 3, and was off by 0.45 eV (55%) on average. One reference was measured in supercritical CO₂, and one is our slope through two measured rates. No barrier of a metal precursor, or on a nitride, was checked. As a rough test of energies, one molecule's ligand exchanges in r²SCAN+rVV10 released this share of a whole cycle's measured heat, which includes the film's condensation: 72% for Al₂O₃. These checks, and any counts of repeated searches, are from calculations in our DFT code, another code. On our DFT code's structures for 81 cases, VASP's barriers and energies differed from that code's by a mean 0.016 eV in r²SCAN+rVV10 (1.4% of their mean size), by 0.009 eV or less in HSE06-D3(BJ) and RPBE (under 1%), and by 0.031 eV in rev-vdW-DF2 (3%). In the 38 quickest of 64 cases that were repeated whole, r²SCAN+rVV10's values differed by a median 0.013 eV (1%). But three of those searches ended with another path or site, and had values up to fourfold, or 1.5 eV, apart. RPBE has no dispersion term, so can put a state that dispersion binds, as it does a large adsorbed molecule, far too high. The methods' agreement is therefore also counted without it. A value “on a cluster” is a hybrid's on the slab, corrected to the named method on a cluster that is cut from it, and so isn't independent of that hybrid's."], "members": [{"member": "Si(OMe)₄", "note": "Its own record lists a doubt.", "r²SCAN+rVV10": 1.14, "CCSD(T) on a cluster": 1.49, "HSE06-D3(BJ)": 1.36, "rev-vdW-DF2": 1.14, "RPBE": 1.65, "ωB97M-V on a cluster": 1.42}, {"member": "SiMe(OMe)₃", "note": "Its own record lists a doubt.", "r²SCAN+rVV10": 1.2, "CCSD(T) on a cluster": 1.43, "HSE06-D3(BJ)": 1.34, "rev-vdW-DF2": 1.16, "RPBE": 1.5, "ωB97M-V on a cluster": 1.39}, {"member": "SiMe₂(OMe)₂", "note": "Its own record lists a doubt.", "r²SCAN+rVV10": 1.26, "CCSD(T) on a cluster": 1.53, "HSE06-D3(BJ)": 1.43, "rev-vdW-DF2": 1.25, "RPBE": 1.62, "ωB97M-V on a cluster": 1.48}], "agreement": {"margin": 0.03, "all methods but CCSD(T) on a cluster and RPBE and ωB97M-V on a cluster": {"on_each_member's_sign": {"agree": 3, "disagree": 0}, "on_each_pair's_order": {"agree": 2, "disagree": 0, "too_close_to_tell": 1}}, "all methods": {"on_each_member's_sign": {"agree": 3, "disagree": 0}, "on_each_pair's_order": {"agree": 1, "disagree": 1, "too_close_to_tell": 1}}, "HSE06-D3(BJ) against r²SCAN+rVV10": {"on_each_member's_sign": {"agree": 3, "disagree": 0}, "on_each_pair's_order": {"agree": 2, "disagree": 0, "too_close_to_tell": 1}, "mean_difference": 0.177, "mean_absolute_difference_as_percent_of_the_mean_size": 14.7, "mean_absolute_difference_in_changes_between_members_as_percent_of_their_mean_size": 66.7}, "rev-vdW-DF2 against r²SCAN+rVV10": {"on_each_member's_sign": {"agree": 3, "disagree": 0}, "on_each_pair's_order": {"agree": 2, "disagree": 0, "too_close_to_tell": 1}, "mean_difference": -0.0167, "mean_absolute_difference_as_percent_of_the_mean_size": 1.4, "mean_absolute_difference_in_changes_between_members_as_percent_of_their_mean_size": 33.3}, "CCSD(T) on a cluster against r²SCAN+rVV10": {"on_each_member's_sign": {"agree": 3, "disagree": 0}, "on_each_pair's_order": {"agree": 2, "disagree": 1}, "mean_difference": 0.283, "mean_absolute_difference_as_percent_of_the_mean_size": 23.6, "mean_absolute_difference_in_changes_between_members_as_percent_of_their_mean_size": 100.0}, "RPBE against r²SCAN+rVV10": {"on_each_member's_sign": {"agree": 3, "disagree": 0}, "on_each_pair's_order": {"agree": 1, "disagree": 1, "too_close_to_tell": 1}, "mean_difference": 0.39, "mean_absolute_difference_as_percent_of_the_mean_size": 32.5, "mean_absolute_difference_in_changes_between_members_as_percent_of_their_mean_size": 175.0}, "ωB97M-V on a cluster against r²SCAN+rVV10": {"on_each_member's_sign": {"agree": 3, "disagree": 0}, "on_each_pair's_order": {"agree": 2, "disagree": 0, "too_close_to_tell": 1}, "mean_difference": 0.23, "mean_absolute_difference_as_percent_of_the_mean_size": 19.2, "mean_absolute_difference_in_changes_between_members_as_percent_of_their_mean_size": 75.0}}}, {"quantity": "the largest rise on the whole way from the reactants to the products, any desorption included, in eV", "methods_and_checks": ["Plane-wave PAW DFT on slabs in VASP 6.6.1, with no zero-point terms. A learned potential proposed the structures, r²SCAN+rVV10 converged them, and any other method is a single point on those. This sort of step missed our check against measurements. Against 4 measured apparent activation energies, of silanes with silica's OH and of water with Al–CH₃, with zero-point terms added, r²SCAN+rVV10 was off by 0.27 eV on average (31% of their mean size), and too low in 2. On the same structures the error was 0.26 eV (30%) in HSE06-D3(BJ), 0.28 eV (33%) in rev-vdW-DF2, 0.48 eV (56%) in RPBE. Of 5 differences over 0.3 eV between those cases, r²SCAN+rVV10 had the right sign in 3, and was off by 0.45 eV (55%) on average. One reference was measured in supercritical CO₂, and one is our slope through two measured rates. No barrier of a metal precursor, or on a nitride, was checked. As a rough test of energies, one molecule's ligand exchanges in r²SCAN+rVV10 released this share of a whole cycle's measured heat, which includes the film's condensation: 72% for Al₂O₃. These checks, and any counts of repeated searches, are from calculations in our DFT code, another code. On our DFT code's structures for 81 cases, VASP's barriers and energies differed from that code's by a mean 0.016 eV in r²SCAN+rVV10 (1.4% of their mean size), by 0.009 eV or less in HSE06-D3(BJ) and RPBE (under 1%), and by 0.031 eV in rev-vdW-DF2 (3%). In the 38 quickest of 64 cases that were repeated whole, r²SCAN+rVV10's values differed by a median 0.013 eV (1%). But three of those searches ended with another path or site, and had values up to fourfold, or 1.5 eV, apart. RPBE has no dispersion term, so can put a state that dispersion binds, as it does a large adsorbed molecule, far too high. The methods' agreement is therefore also counted without it. A value “on a cluster” is a hybrid's on the slab, corrected to the named method on a cluster that is cut from it, and so isn't independent of that hybrid's."], "members": [{"member": "Si(OMe)₄", "note": "Its own record lists a doubt.", "r²SCAN+rVV10": 1.14, "CCSD(T) on a cluster": 1.49, "HSE06-D3(BJ)": 1.36, "rev-vdW-DF2": 1.14, "RPBE": 1.65, "ωB97M-V on a cluster": 1.42}, {"member": "SiMe(OMe)₃", "note": "Its own record lists a doubt.", "r²SCAN+rVV10": 1.2, "CCSD(T) on a cluster": 1.43, "HSE06-D3(BJ)": 1.34, "rev-vdW-DF2": 1.16, "RPBE": 1.5, "ωB97M-V on a cluster": 1.39}, {"member": "SiMe₂(OMe)₂", "note": "Its own record lists a doubt.", "r²SCAN+rVV10": 1.26, "CCSD(T) on a cluster": 1.53, "HSE06-D3(BJ)": 1.43, "rev-vdW-DF2": 1.25, "RPBE": 1.62, "ωB97M-V on a cluster": 1.48}], "agreement": {"margin": 0.03, "all methods but CCSD(T) on a cluster and RPBE and ωB97M-V on a cluster": {"on_each_member's_sign": {"agree": 3, "disagree": 0}, "on_each_pair's_order": {"agree": 2, "disagree": 0, "too_close_to_tell": 1}}, "all methods": {"on_each_member's_sign": {"agree": 3, "disagree": 0}, "on_each_pair's_order": {"agree": 1, "disagree": 1, "too_close_to_tell": 1}}, "HSE06-D3(BJ) against r²SCAN+rVV10": {"on_each_member's_sign": {"agree": 3, "disagree": 0}, "on_each_pair's_order": {"agree": 2, "disagree": 0, "too_close_to_tell": 1}, "mean_difference": 0.177, "mean_absolute_difference_as_percent_of_the_mean_size": 14.7, "mean_absolute_difference_in_changes_between_members_as_percent_of_their_mean_size": 66.7}, "rev-vdW-DF2 against r²SCAN+rVV10": {"on_each_member's_sign": {"agree": 3, "disagree": 0}, "on_each_pair's_order": {"agree": 2, "disagree": 0, "too_close_to_tell": 1}, "mean_difference": -0.0167, "mean_absolute_difference_as_percent_of_the_mean_size": 1.4, "mean_absolute_difference_in_changes_between_members_as_percent_of_their_mean_size": 33.3}, "CCSD(T) on a cluster against r²SCAN+rVV10": {"on_each_member's_sign": {"agree": 3, "disagree": 0}, "on_each_pair's_order": {"agree": 2, "disagree": 1}, "mean_difference": 0.283, "mean_absolute_difference_as_percent_of_the_mean_size": 23.6, "mean_absolute_difference_in_changes_between_members_as_percent_of_their_mean_size": 100.0}, "RPBE against r²SCAN+rVV10": {"on_each_member's_sign": {"agree": 3, "disagree": 0}, "on_each_pair's_order": {"agree": 1, "disagree": 1, "too_close_to_tell": 1}, "mean_difference": 0.39, "mean_absolute_difference_as_percent_of_the_mean_size": 32.5, "mean_absolute_difference_in_changes_between_members_as_percent_of_their_mean_size": 175.0}, "ωB97M-V on a cluster against r²SCAN+rVV10": {"on_each_member's_sign": {"agree": 3, "disagree": 0}, "on_each_pair's_order": {"agree": 2, "disagree": 0, "too_close_to_tell": 1}, "mean_difference": 0.23, "mean_absolute_difference_as_percent_of_the_mean_size": 19.2, "mean_absolute_difference_in_changes_between_members_as_percent_of_their_mean_size": 75.0}}}, {"quantity": "the saddle's energy from the gas, in eV", "methods_and_checks": ["Plane-wave PAW DFT on slabs in VASP 6.6.1, with no zero-point terms. A learned potential proposed the structures, r²SCAN+rVV10 converged them, and any other method is a single point on those. This sort of step missed our check against measurements. Against 4 measured apparent activation energies, of silanes with silica's OH and of water with Al–CH₃, with zero-point terms added, r²SCAN+rVV10 was off by 0.27 eV on average (31% of their mean size), and too low in 2. On the same structures the error was 0.26 eV (30%) in HSE06-D3(BJ), 0.28 eV (33%) in rev-vdW-DF2, 0.48 eV (56%) in RPBE. Of 5 differences over 0.3 eV between those cases, r²SCAN+rVV10 had the right sign in 3, and was off by 0.45 eV (55%) on average. One reference was measured in supercritical CO₂, and one is our slope through two measured rates. No barrier of a metal precursor, or on a nitride, was checked. As a rough test of energies, one molecule's ligand exchanges in r²SCAN+rVV10 released this share of a whole cycle's measured heat, which includes the film's condensation: 72% for Al₂O₃. These checks, and any counts of repeated searches, are from calculations in our DFT code, another code. On our DFT code's structures for 81 cases, VASP's barriers and energies differed from that code's by a mean 0.016 eV in r²SCAN+rVV10 (1.4% of their mean size), by 0.009 eV or less in HSE06-D3(BJ) and RPBE (under 1%), and by 0.031 eV in rev-vdW-DF2 (3%). In the 38 quickest of 64 cases that were repeated whole, r²SCAN+rVV10's values differed by a median 0.013 eV (1%). But three of those searches ended with another path or site, and had values up to fourfold, or 1.5 eV, apart. RPBE has no dispersion term, so can put a state that dispersion binds, as it does a large adsorbed molecule, far too high. The methods' agreement is therefore also counted without it. A value “on a cluster” is a hybrid's on the slab, corrected to the named method on a cluster that is cut from it, and so isn't independent of that hybrid's."], "members": [{"member": "Si(OMe)₄", "note": "Its own record lists a doubt.", "r²SCAN+rVV10": 0.38, "CCSD(T) on a cluster": 0.74, "HSE06-D3(BJ)": 0.6, "rev-vdW-DF2": 0.43, "RPBE": 1.27, "ωB97M-V on a cluster": 0.67}, {"member": "SiMe(OMe)₃", "note": "Its own record lists a doubt.", "r²SCAN+rVV10": 0.44, "CCSD(T) on a cluster": 0.74, "HSE06-D3(BJ)": 0.63, "rev-vdW-DF2": 0.47, "RPBE": 1.16, "ωB97M-V on a cluster": 0.69}, {"member": "SiMe₂(OMe)₂", "note": "Its own record lists a doubt.", "r²SCAN+rVV10": 0.46, "CCSD(T) on a cluster": 0.76, "HSE06-D3(BJ)": 0.65, "rev-vdW-DF2": 0.51, "RPBE": 1.2, "ωB97M-V on a cluster": 0.7}], "agreement": {"margin": 0.03, "all methods but CCSD(T) on a cluster and RPBE and ωB97M-V on a cluster": {"on_each_member's_sign": {"agree": 3, "disagree": 0}, "on_each_pair's_order": {"agree": 1, "disagree": 0, "too_close_to_tell": 2}}, "all methods": {"on_each_member's_sign": {"agree": 3, "disagree": 0}, "on_each_pair's_order": {"agree": 0, "disagree": 2, "too_close_to_tell": 1}}, "HSE06-D3(BJ) against r²SCAN+rVV10": {"on_each_member's_sign": {"agree": 3, "disagree": 0}, "on_each_pair's_order": {"agree": 1, "disagree": 0, "too_close_to_tell": 2}, "mean_difference": 0.2, "mean_absolute_difference_as_percent_of_the_mean_size": 46.9, "mean_absolute_difference_in_changes_between_members_as_percent_of_their_mean_size": 37.5}, "rev-vdW-DF2 against r²SCAN+rVV10": {"on_each_member's_sign": {"agree": 3, "disagree": 0}, "on_each_pair's_order": {"agree": 2, "disagree": 0, "too_close_to_tell": 1}, "mean_difference": 0.0433, "mean_absolute_difference_as_percent_of_the_mean_size": 10.2, "mean_absolute_difference_in_changes_between_members_as_percent_of_their_mean_size": 25.0}, "CCSD(T) on a cluster against r²SCAN+rVV10": {"on_each_member's_sign": {"agree": 3, "disagree": 0}, "on_each_pair's_order": {"agree": 0, "disagree": 0, "too_close_to_tell": 3}, "mean_difference": 0.32, "mean_absolute_difference_as_percent_of_the_mean_size": 75.0, "mean_absolute_difference_in_changes_between_members_as_percent_of_their_mean_size": 75.0}, "RPBE against r²SCAN+rVV10": {"on_each_member's_sign": {"agree": 3, "disagree": 0}, "on_each_pair's_order": {"agree": 0, "disagree": 2, "too_close_to_tell": 1}, "mean_difference": 0.783, "mean_absolute_difference_as_percent_of_the_mean_size": 183.6, "mean_absolute_difference_in_changes_between_members_as_percent_of_their_mean_size": 212.5}, "ωB97M-V on a cluster against r²SCAN+rVV10": {"on_each_member's_sign": {"agree": 3, "disagree": 0}, "on_each_pair's_order": {"agree": 0, "disagree": 0, "too_close_to_tell": 3}, "mean_difference": 0.26, "mean_absolute_difference_as_percent_of_the_mean_size": 60.9, "mean_absolute_difference_in_changes_between_members_as_percent_of_their_mean_size": 62.5}}}, {"quantity": "the adsorption energy, in eV", "methods_and_checks": ["Plane-wave PAW DFT on slabs in VASP 6.6.1, with no zero-point terms. A learned potential proposed the structures, r²SCAN+rVV10 converged them, and any other method is a single point on those. This sort of step missed our check against measurements. Against 4 measured apparent activation energies, of silanes with silica's OH and of water with Al–CH₃, with zero-point terms added, r²SCAN+rVV10 was off by 0.27 eV on average (31% of their mean size), and too low in 2. On the same structures the error was 0.26 eV (30%) in HSE06-D3(BJ), 0.28 eV (33%) in rev-vdW-DF2, 0.48 eV (56%) in RPBE. Of 5 differences over 0.3 eV between those cases, r²SCAN+rVV10 had the right sign in 3, and was off by 0.45 eV (55%) on average. One reference was measured in supercritical CO₂, and one is our slope through two measured rates. No barrier of a metal precursor, or on a nitride, was checked. As a rough test of energies, one molecule's ligand exchanges in r²SCAN+rVV10 released this share of a whole cycle's measured heat, which includes the film's condensation: 72% for Al₂O₃. These checks, and any counts of repeated searches, are from calculations in our DFT code, another code. On our DFT code's structures for 81 cases, VASP's barriers and energies differed from that code's by a mean 0.016 eV in r²SCAN+rVV10 (1.4% of their mean size), by 0.009 eV or less in HSE06-D3(BJ) and RPBE (under 1%), and by 0.031 eV in rev-vdW-DF2 (3%). In the 38 quickest of 64 cases that were repeated whole, r²SCAN+rVV10's values differed by a median 0.013 eV (1%). But three of those searches ended with another path or site, and had values up to fourfold, or 1.5 eV, apart. RPBE has no dispersion term, so can put a state that dispersion binds, as it does a large adsorbed molecule, far too high. The methods' agreement is therefore also counted without it. A value “on a cluster” is a hybrid's on the slab, corrected to the named method on a cluster that is cut from it, and so isn't independent of that hybrid's."], "members": [{"member": "Si(OMe)₄", "note": "Its own record lists a doubt.", "r²SCAN+rVV10": -0.76, "CCSD(T) on a cluster": -0.75, "HSE06-D3(BJ)": -0.75, "rev-vdW-DF2": -0.71, "RPBE": -0.38, "ωB97M-V on a cluster": -0.75}, {"member": "SiMe(OMe)₃", "note": "Its own record lists a doubt.", "r²SCAN+rVV10": -0.76, "CCSD(T) on a cluster": -0.69, "HSE06-D3(BJ)": -0.71, "rev-vdW-DF2": -0.69, "RPBE": -0.34, "ωB97M-V on a cluster": -0.7}, {"member": "SiMe₂(OMe)₂", "note": "Its own record lists a doubt.", "r²SCAN+rVV10": -0.8, "CCSD(T) on a cluster": -0.77, "HSE06-D3(BJ)": -0.78, "rev-vdW-DF2": -0.73, "RPBE": -0.42, "ωB97M-V on a cluster": -0.78}], "agreement": {"margin": 0.03, "all methods but CCSD(T) on a cluster and RPBE and ωB97M-V on a cluster": {"on_each_member's_sign": {"agree": 3, "disagree": 0}, "on_each_pair's_order": {"agree": 1, "disagree": 0, "too_close_to_tell": 2}}, "all methods": {"on_each_member's_sign": {"agree": 3, "disagree": 0}, "on_each_pair's_order": {"agree": 1, "disagree": 0, "too_close_to_tell": 2}}, "HSE06-D3(BJ) against r²SCAN+rVV10": {"on_each_member's_sign": {"agree": 3, "disagree": 0}, "on_each_pair's_order": {"agree": 1, "disagree": 0, "too_close_to_tell": 2}, "mean_difference": 0.0267, "mean_absolute_difference_as_percent_of_the_mean_size": 3.4, "mean_absolute_difference_in_changes_between_members_as_percent_of_their_mean_size": null}, "rev-vdW-DF2 against r²SCAN+rVV10": {"on_each_member's_sign": {"agree": 3, "disagree": 0}, "on_each_pair's_order": {"agree": 1, "disagree": 0, "too_close_to_tell": 2}, "mean_difference": 0.0633, "mean_absolute_difference_as_percent_of_the_mean_size": 8.2, "mean_absolute_difference_in_changes_between_members_as_percent_of_their_mean_size": null}, "CCSD(T) on a cluster against r²SCAN+rVV10": {"on_each_member's_sign": {"agree": 3, "disagree": 0}, "on_each_pair's_order": {"agree": 1, "disagree": 0, "too_close_to_tell": 2}, "mean_difference": 0.0367, "mean_absolute_difference_as_percent_of_the_mean_size": 4.7, "mean_absolute_difference_in_changes_between_members_as_percent_of_their_mean_size": null}, "RPBE against r²SCAN+rVV10": {"on_each_member's_sign": {"agree": 3, "disagree": 0}, "on_each_pair's_order": {"agree": 2, "disagree": 0, "too_close_to_tell": 1}, "mean_difference": 0.393, "mean_absolute_difference_as_percent_of_the_mean_size": 50.9, "mean_absolute_difference_in_changes_between_members_as_percent_of_their_mean_size": null}, "ωB97M-V on a cluster against r²SCAN+rVV10": {"on_each_member's_sign": {"agree": 3, "disagree": 0}, "on_each_pair's_order": {"agree": 1, "disagree": 0, "too_close_to_tell": 2}, "mean_difference": 0.03, "mean_absolute_difference_as_percent_of_the_mean_size": 3.9, "mean_absolute_difference_in_changes_between_members_as_percent_of_their_mean_size": null}}}, {"quantity": "the reaction energy, in eV", "methods_and_checks": ["Plane-wave PAW DFT on slabs in VASP 6.6.1, with no zero-point terms. A learned potential proposed the structures, r²SCAN+rVV10 converged them, and any other method is a single point on those. This sort of step missed our check against measurements. Against 4 measured apparent activation energies, of silanes with silica's OH and of water with Al–CH₃, with zero-point terms added, r²SCAN+rVV10 was off by 0.27 eV on average (31% of their mean size), and too low in 2. On the same structures the error was 0.26 eV (30%) in HSE06-D3(BJ), 0.28 eV (33%) in rev-vdW-DF2, 0.48 eV (56%) in RPBE. Of 5 differences over 0.3 eV between those cases, r²SCAN+rVV10 had the right sign in 3, and was off by 0.45 eV (55%) on average. One reference was measured in supercritical CO₂, and one is our slope through two measured rates. No barrier of a metal precursor, or on a nitride, was checked. As a rough test of energies, one molecule's ligand exchanges in r²SCAN+rVV10 released this share of a whole cycle's measured heat, which includes the film's condensation: 72% for Al₂O₃. These checks, and any counts of repeated searches, are from calculations in our DFT code, another code. On our DFT code's structures for 81 cases, VASP's barriers and energies differed from that code's by a mean 0.016 eV in r²SCAN+rVV10 (1.4% of their mean size), by 0.009 eV or less in HSE06-D3(BJ) and RPBE (under 1%), and by 0.031 eV in rev-vdW-DF2 (3%). In the 38 quickest of 64 cases that were repeated whole, r²SCAN+rVV10's values differed by a median 0.013 eV (1%). But three of those searches ended with another path or site, and had values up to fourfold, or 1.5 eV, apart. RPBE has no dispersion term, so can put a state that dispersion binds, as it does a large adsorbed molecule, far too high. The methods' agreement is therefore also counted without it. A value “on a cluster” is a hybrid's on the slab, corrected to the named method on a cluster that is cut from it, and so isn't independent of that hybrid's."], "members": [{"member": "Si(OMe)₄", "note": "Its own record lists a doubt.", "r²SCAN+rVV10": 0.0, "HSE06-D3(BJ)": 0.01, "rev-vdW-DF2": 0.04, "RPBE": -0.06}, {"member": "SiMe(OMe)₃", "note": "Its own record lists a doubt.", "r²SCAN+rVV10": -0.05, "HSE06-D3(BJ)": -0.03, "rev-vdW-DF2": -0.02, "RPBE": -0.11}, {"member": "SiMe₂(OMe)₂", "note": "Its own record lists a doubt.", "r²SCAN+rVV10": -0.02, "CCSD(T) on a cluster": 0.04, "HSE06-D3(BJ)": -0.03, "rev-vdW-DF2": 0.02, "RPBE": -0.1, "ωB97M-V on a cluster": 0.01}], "agreement": {"margin": 0.03, "all methods but RPBE and CCSD(T) on a cluster and ωB97M-V on a cluster": {"on_each_member's_sign": {"agree": 0, "disagree": 0, "too_close_to_tell": 3}, "on_each_pair's_order": {"agree": 1, "disagree": 0, "too_close_to_tell": 2}}, "all methods": {"on_each_member's_sign": {"agree": 0, "disagree": 2, "too_close_to_tell": 1}, "on_each_pair's_order": {"agree": 1, "disagree": 0, "too_close_to_tell": 2}}, "HSE06-D3(BJ) against r²SCAN+rVV10": {"on_each_member's_sign": {"agree": 0, "disagree": 0, "too_close_to_tell": 3}, "on_each_pair's_order": {"agree": 1, "disagree": 0, "too_close_to_tell": 2}, "mean_difference": 0.00667, "mean_absolute_difference_as_percent_of_the_mean_size": null, "mean_absolute_difference_in_changes_between_members_as_percent_of_their_mean_size": 60.0}, "rev-vdW-DF2 against r²SCAN+rVV10": {"on_each_member's_sign": {"agree": 0, "disagree": 0, "too_close_to_tell": 3}, "on_each_pair's_order": {"agree": 1, "disagree": 0, "too_close_to_tell": 2}, "mean_difference": 0.0367, "mean_absolute_difference_as_percent_of_the_mean_size": null, "mean_absolute_difference_in_changes_between_members_as_percent_of_their_mean_size": 20.0}, "RPBE against r²SCAN+rVV10": {"on_each_member's_sign": {"agree": 1, "disagree": 0, "too_close_to_tell": 2}, "on_each_pair's_order": {"agree": 1, "disagree": 0, "too_close_to_tell": 2}, "mean_difference": -0.0667, "mean_absolute_difference_as_percent_of_the_mean_size": null, "mean_absolute_difference_in_changes_between_members_as_percent_of_their_mean_size": 40.0}}}]}